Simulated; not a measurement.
{"formula": "Ta2Nb3W", "space_group": "Cmmm", "property": "orbital make-up of the electronic states", "method": {"name": "r²SCAN, with Löwdin's projections of the states", "program": "our DFT code", "known_error": "In our tests on 61 crystals, our DFT code and VASP agreed within 0.05 eV on a centre and 1 point on a share nine times in ten, but another choice of orbitals often changes a share by 10 to 60% of itself, and typically moves a centre by 0.1 eV, or by 0.3 for an early metal's d and 0.7 for a metal's p."}, "notes": ["Our DFT code projects the states on free atoms' orbitals, made orthogonal by Löwdin's method, and our own script averages over energy, so counts and shares are approximate.", "A shell's centre is the mean energy of the middle 80% of its filled states, over all its element's atoms, and its marks are the means around their 10% and 90% points. Its count includes its share of the bonds, so a formally empty shell has one too.", "Energies are from the Fermi level, and states are counted down to −17 eV. A shell may have gaps between its marks, so its centre is a mean and needn't be a level. Weight in a distant band can pull a mark far out, and the centre too.", "Densities of states are of both spins, and are converged to about 5%, except beside narrow peaks and in dips. Those at the Fermi level are averaged over about 0.1 eV, so beside a steep edge they take in its tail.", "The rest of the states lies in shells that aren't named, such as most elements' outer s, or in no orbital, as between the atoms. Most metals' empty p shells aren't projected on, so their neighbours' counts and shares take in part of that weight.", "These states are calculated without spin–orbit coupling, which would split Ta 5d and W 5d."], "structure": {"cell": {"a": 4.628, "b": 13.885, "c": 6.58}, "sites": [["Ta", "2a", 0, 0, 0], ["Ta", "2d", 0, 0, 0.5], ["Ta", "4i", 0, 0.3337, 0], ["Nb", "4l", 0, 0.5, 0.2549], ["Nb", "8n", 0, 0.169, 0.2567], ["W", "4j", 0, 0.334, 0.5]], "relaxed_in": "r²SCAN", "starting_structure": "a calculated one from the Alexandria database"}, "values": {"filled_shells": {"Ta 5d": {"electrons_per_atom": 3.9, "centre_eV": -1.67, "lower_mark_eV": -3.6, "upper_mark_eV": -0.3}, "Nb 4d": {"electrons_per_atom": 4.3, "centre_eV": -1.84, "lower_mark_eV": -3.8, "upper_mark_eV": -0.3}, "W 5d": {"electrons_per_atom": 4.9, "centre_eV": -1.93, "lower_mark_eV": -3.7, "upper_mark_eV": -0.5}}, "states_at_the_fermi_level_per_eV_per_atom": 1.16, "mean_states_per_eV_per_atom_in_ranges_from_the_fermi_level": {"−1.5 to 0 eV": 1.38, "−0.3 to 0 eV": 1.38, "0 to 0.3 eV": 0.99, "0 to 1.5 eV": 0.54}, "shares_at_the_fermi_level_percent": {"Nb 4d": 43, "Ta 5d": 32, "W 5d": 11, "the rest": 14}, "states_at_the_fermi_level_per_eV_per_atom_of_its_element": {"Ta 5d": 1.11, "Nb 4d": 1.0, "W 5d": 0.77}}, "ground_state": {"method": "r²SCAN", "program": "our DFT code", "energy_above_hull_meV_per_atom": 34, "magnetic_order": "none"}, "notes_on_the_results": {"notes": ["Within 1.5 eV of the Fermi level the density of states, per eV and atom and averaged over about 0.1 eV, is highest (1.66) at −0.45 eV. It stays above half of that from −2.03 to +0.28 eV, which reaches beyond those 1.5 eV. Within 1.5 eV of the Fermi level it is lowest (0.36) at +1.15 eV."]}, "run_times": {"this_property": ["Our DFT code, r²SCAN single point with density of states (12 atoms, 384 k-points, 2,250-point k-mesh for the density of states): 58 s on 16 vCPUs (AMD EPYC)."]}}